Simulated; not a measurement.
{"molecule": "LaCl3(CO)", "what": "The cross section and rate for the ionisation of carbonyltrichlorolanthanum by electrons, with its polarisability, in the gas", "formula": "CCl3LaO", "ligands": {"CO": "carbonyl"}, "about": "Each species is calculated as one molecule in vacuum, in its lowest form found. Molecules are chosen to fill series, and some have never been made.", "series": ["The ions of MCl3(CO), in the gas", "The ions of LaCl3L (L neutral), in the gas"], "method": {"structure": "The lowest form found of the neutral, a singlet, from starts that the learned potential OrbMol-v2 proposed. It was relaxed in ωB97X-D3(BJ), in PySCF.", "cross_section": "The binary-encounter-Bethe (BEB) model of Kim and Rudd (Phys. Rev. A 50, 3954), a formula with no fitted constant, on the binding and kinetic energies of Hartree–Fock orbitals from PySCF 2.15.1. Those are in def2-TZVP. The level with the largest share (95%) of the orbital that ωB97X-D3(BJ)'s ion lacks is moved to ωB97M-V's vertical ionisation energy, as is any that lies above that, and the others keep Hartree–Fock's energies, which are often too deep. The rates depend strongly on those levels, so they're rougher than the peak. It's the total over all the ions that a collision gives, but leaves out excitation followed by autoionisation. Orbitals of like energies are listed together. Atoms beyond Ne have that basis uncontracted, and SBKJC core potentials, after Huo and Kim (Chem. Phys. Lett. 319, 576). Ionisation from those cores is left out.", "on_G₀W₀'s_levels": "The same sum, on ωB97X-D3(BJ)'s orbitals in that basis, with their binding energies from PySCF's G₀W₀ (density-fitted, by analytic continuation), and with no level moved. Each estimates a band of the photoelectron spectrum, without spin–orbit coupling, though beyond about 20 eV a real band often breaks up into satellites. Levels that DFT puts deeper than 40 eV only keep DFT's energies, and are marked so. A level's make-up is Löwdin's, in the free atoms' orbitals.", "dipole_and_polarisability": "ωB97M-V without its VV10 term, in PySCF, with all electrons in x2c-TZVPPall and diffuse functions. The polarisability is the electronic part alone, from the dipole in small static fields."}, "checks_against_measurements": ["On 1 measured peak cross section of a transition metal's compound, BEB on Hartree–Fock's levels is off by 0.30 Å² (2.0%), but that is too few to judge. BEB on G₀W₀'s levels is off by 9.7%.", "The rates, and the cross sections away from the peak, aren't checked.", "On 23 measured first photoelectron bands of transition metals' compounds (mostly closed shells), G₀W₀ is off by a mean of 0.25 eV (2.6%) and at most 0.7 eV, which passes the limit of 5% that was set beforehand. Their deeper levels aren't checked.", "On 16 measured polarisabilities (of hydrides, halides, three metallocenes and OsO4), ωB97M-V is off by a mean of 0.31 Å³ (3.6%), which passes the limit of 6% that was set beforehand, as do its trends. It had no case like this one, so this counts as unchecked."], "vertical_ionisation_energy_eV": {"ωB97M-V": 11.11, "PBE0-D3(BJ)": 10.49, "r²SCAN-D4": 10.17, "B2GP-PLYP-D3(BJ)": 10.83, "CCSD(T)": 11.11}, "Hartree–Fock_orbitals_[binding_eV,kinetic_eV,electrons]": [[12.0, 23.4, 6, "moved to the ionisation energy"], [12.1, 22.4, 2], [12.4, 21.4, 4], [12.9, 22.5, 4], [13.1, 23.1, 2], [17.7, 42.5, 2], [19.0, 54.2, 4], [23.4, 72.6, 2], [27.0, 21.0, 4], [28.4, 15.4, 2], [29.5, 23.5, 2], [30.7, 17.9, 4], [43.1, 79.2, 2], [50.1, 17.0, 2], [310.9, 436.2, 2], [564.0, 794.4, 2]], "BEB_cross_section_Å²": {"12 eV": 0.323, "15 eV": 2.75, "20 eV": 6.68, "30 eV": 11.8, "50 eV": 16.0, "70 eV": 16.9, "100 eV": 16.3, "200 eV": 12.8, "500 eV": 7.42, "1000 eV": 4.48}, "its_peak": {"eV": 72, "Å²": 16.9}, "BEB_rate_coefficient_for_Maxwellian_electrons_m³_per_s": {"kT = 2 eV": {"value": 3.5e-16, "with_the_methods'_highest_and_lowest_ionisation_energies": [3.5e-16, 5.2e-16]}, "kT = 3 eV": {"value": 3.3e-15, "with_the_methods'_highest_and_lowest_ionisation_energies": [3.3e-15, 4.3e-15]}, "kT = 5 eV": {"value": 2.3e-14, "with_the_methods'_highest_and_lowest_ionisation_energies": [2.3e-14, 2.7e-14]}, "kT = 10 eV": {"value": 1.2e-13, "with_the_methods'_highest_and_lowest_ionisation_energies": [1.2e-13, 1.3e-13]}}, "on_G₀W₀'s_levels": {"G₀W₀_levels_[binding_eV,kinetic_eV,electrons,make-up]": [[11.2, 23.4, 8, "98% Cl 3p"], [11.6, 21.5, 4, "89% Cl 3p"], [12.1, 22.7, 6, "85% Cl 3p"], [16.1, 43.8, 2, "42% C 2s, 31% C 2p"], [18.4, 55.7, 4, "70% O 2p, 27% C 2p"], [21.1, 73.2, 2, "62% O 2p, 22% O 2s"], [23.1, 18.8, 4, "76% Cl 3s"], [23.7, 15.0, 2, "87% Cl 3s"], [27.1, 24.1, 2, "96% La 5p"], [27.3, 20.3, 4, "79% La 5p"], [37.2, 80.4, 2, "57% O 2s"], [45.2, 17.2, 2, "98% La 5s", "DFT's"], [284.4, 435.4, 2, "99% C 1s", "DFT's"], [527.4, 793.7, 2, "100% O 1s", "DFT's"]], "BEB_cross_section_Å²": {"12 eV": 0.446, "15 eV": 3.45, "20 eV": 7.71, "30 eV": 13.4, "50 eV": 17.9, "70 eV": 18.7, "100 eV": 17.9, "200 eV": 13.9, "500 eV": 8.02, "1000 eV": 4.83}, "its_peak": {"eV": 70, "Å²": 18.7}, "BEB_rate_coefficient_for_Maxwellian_electrons_m³_per_s": {"kT = 2 eV": 4.5e-16, "kT = 3 eV": 4e-15, "kT = 5 eV": 2.7e-14, "kT = 10 eV": 1.4e-13}, "agreement": "Its first level, at 11.18 eV, is 1% above ωB97M-V's vertical ionisation energy without its spin–orbit shift. Its peak is 11% above that on Hartree–Fock's levels, and its rate at kT = 3 eV is 22% above theirs."}, "in_ωB97M-V": {"dipole_moment_D": 0.54, "mean_polarisability_Å³": 14.9}, "atoms_in_ωB97X-D3(BJ)_Å": "La 0.000 0.000 0.000; Cl 0.781 1.927 1.571; Cl 1.529 -0.729 -1.978; Cl -2.517 -0.667 -0.043; C -0.791 2.125 -1.665; O -1.105 2.980 -2.314", "run_times": ["ωB97X-D3(BJ) relaxations of a neutral species, with its vibrations, and its single points in four functionals and with spin–orbit coupling, and its ions at that structure, its Hartree–Fock orbitals and its dipole in small fields, in PySCF (6 atoms): 806 s on 8 vCPUs (AMD EPYC).", "ωB97X-D3(BJ) single points of a neutral and its cation, with the neutral's Hartree–Fock orbitals and G0W0 levels, in PySCF (6 atoms): 303 s on 8 vCPUs (AMD EPYC)."]}